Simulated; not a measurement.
{"formula": "GaO", "space_group": "Imm2", "property": "piezoelectric response", "method": {"name": "r²SCAN, from the Berry phases and stresses of strained cells, the Born charges and the vibrations at Γ, at 0 K", "program": "dft", "known_error": "In our tests of r²SCAN on three crystals like wurtzite, d₃₃ was 2 to 20% from the measured one, and a soft crystal's coefficients, or those whose electrons' and atoms' parts largely cancel, can be much further off."}, "notes": ["The coefficients are the independent ones of one domain, in Voigt's notation, with x along a and y in the plane of a and b. e is for a held strain, and d for a free crystal. Both change sign in the inverted crystal.", "The remaining notes are on the crystal's structure and ground state.", "The crystal lies 37 meV per atom above another structure of this formula, one from our own calculations in space group Pbca.", "The gap in r²SCAN is typically 20 to 30% too narrow, by our tests."], "structure": {"cell": {"a": 3.082, "b": 8.15, "c": 4.87}, "sites": [["Ga", "4d", 0, 0.1488, 0], ["O", "4d", 0, 0.2507, 0.3504]], "relaxed_in": "r²SCAN", "starting_structure": "a calculated one from the Alexandria database"}, "values": {"largest_longitudinal_e_C_per_m2": 0.94, "largest_longitudinal_d_pC_per_N": 7.4, "largest_shear_d_pC_per_N": 6.8, "size_of_hydrostatic_d_pC_per_N": 9.5, "largest_longitudinal_g_mV_m_per_N": 101, "largest_thickness_coupling_k2_percent": 10.4, "largest_shear_thickness_coupling_k2_percent": 4.6, "largest_clamped_film_e31f_C_per_m2": 0.49, "largest_harvesting_figure_GPa": 3.8, "e_C_per_m2": {"e15": -0.07, "e24": -0.04, "e31": 0.35, "e32": 0.65, "e33": 0.94}, "d_pC_per_N": {"d15": -1.1, "d24": -1.0, "d31": -1.1, "d32": 3.1, "d33": 7.4}, "elastic_constants_GPa": {"C11": 214, "C12": 24.4, "C13": 67.1, "C22": 113, "C23": 44.4, "C33": 118, "C44": 38.3, "C55": 62.8, "C66": 28.9}}, "ground_state": {"method": "r²SCAN", "program": "dft", "energy_above_hull_meV_per_atom": 37, "magnetic_order": "none"}, "notes_on_the_results": {"notes": ["The longitudinal e is largest in size along c, at +0.94 C/m². Of that, −0.54 comes from the electrons with the atoms held, and +1.48 from the atoms' shifts.", "A plate's most nearly longitudinal thickness vibration has a coupling k² of up to 10.4%, with the plate's normal along c. Along it, the static permittivity with the cell held is 7.4, and the stiffness against stretching is 118 GPa. A shear thickness vibration's k² is up to 4.6%, with the normal along (x, y, z) = (0.48, 0.00, 0.88). Its motion is along (x, y, z) = (0.75, 0.00, −0.66), with an e of 0.38 C/m² in size and a stiffness at zero field of 46.7 GPa. The static permittivity along that normal is 7.2.", "In a film that its substrate holds in the plane, the transverse coefficient e₃₁,f, which is the charge on its faces for a stretch in the plane, is up to 0.49 C/m² in size, with the film's normal along (x, y, z) = (0.77, 0.00, 0.64). With that normal, e₃₁,f is +0.49 C/m² for a stretch along (x, y, z) = (−0.64, 0.00, 0.77), against +0.30 for one across that. Of the +0.49, −0.76 comes from the electrons with the atoms held, and +1.25 from the atoms' shifts. The harvesting figure e₃₁,f²/ε is up to 3.8 GPa, with the normal along (x, y, z) = (0.77, 0.00, 0.63), where the film's relative permittivity is 7.2.", "In size, the largest longitudinal d is 7.4 pC/N, along c. The largest voltage coefficient g of a plate with electrodes on its faces, which is d over the free crystal's permittivity, both along its normal, is 101 mV m/N, along c. The largest shear coefficient of any cut is 6.8 pC/N in size, with the field along (x, y, z) = (0.56, 0.00, 0.83), and the shear in a plane that contains the field. The hydrostatic coefficient, which is the polarisation that an equal pressure on all sides gives, is 9.5 pC/N in size. For a field along the polar axis, in whichever sense gives the larger result, the least of the three principal strain coefficients is −1.1 pC/N."]}, "run_times": {"this_property": ["r²SCAN DFPT Γ-point phonons, permittivity and Born charges with their ground state (4 atoms, 240 k-points, further k-points of its own for the field's response): 57 s on 4 vCPUs (AMD EPYC).", "r²SCAN single point with Berry-phase polarisation, 7 runs (4 atoms, 500 k-points): 9 to 15 s each on 4 vCPUs (AMD EPYC), summing to 89 s.", "Together these used 9.7 vCPU-minutes."]}}